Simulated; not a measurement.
{"formula": "Ni2Pd4Zn", "space_group": "C2/m", "property": "electric field gradients and quadrupole couplings", "method": {"name": "r²SCAN", "program": "our DFT code", "known_error": "In our tests on 74 crystals, none a known magnet or with a U, 83 quadrupole couplings lay typically 10% from the measured ones, but small ones can be far off, and in four salts with nearly degenerate d orbitals Fe's Mössbauer splittings were mostly 1.6 to 3 times too large."}, "notes": ["The gradients are for atoms at rest. Vzz is the tensor's principal value of largest size. A coupling is the size of eQVzz/h, for the isotope's tabulated quadrupole moment Q (Stone, IAEA, INDC(NDS)-0833, 2021). A site's number counts its element's sites in the structure's order.", "The gradient at Ni is less sure than the known error says. In our repeats of gradients over 0.3 × 10²¹ V/m² that passed our other checks, our DFT code's and VASP's sizes differed by over a quarter at 17 of 48 sites of Ni and 12 of 44 of Ir, against 4% of all others.", "The gradients are those of the magnetic state, whose order, uneven filling of the orbitals or slight distortion can give a site a gradient or an asymmetry that the structure's symmetry forbids. Where it makes a site's atoms differ, the largest is given. An NQR line leaves out the hyperfine field of that order, which would split it.", "The remaining notes are on the crystal's structure and ground state.", "r²SCAN can give a metal moments that are too large, or that the real one lacks, and can choose the wrong order."], "caution": "Some of these results are doubtful; see the notes after them.", "values": {"sites": {"Ni": {"Vzz_1e21_V_per_m2": -5.31, "asymmetry": 0.64, "isotope": "61Ni", "quadrupole_coupling_size_MHz": 20.8, "highest_NQR_line_MHz": 11.1}, "Pd1": {"Vzz_1e21_V_per_m2": 1.16, "asymmetry": 0.2, "isotope": "105Pd", "quadrupole_coupling_size_MHz": 18.6, "highest_NQR_line_MHz": 5.53}, "Pd2": {"Vzz_1e21_V_per_m2": -3.42, "asymmetry": 0.56, "isotope": "105Pd", "quadrupole_coupling_size_MHz": 54.6, "highest_NQR_line_MHz": 15.5}, "Zn": {"Vzz_1e21_V_per_m2": 1.47, "asymmetry": 0.59, "Vzz_axis": "at 87° to its shortest bond (to Pd)", "isotope": "67Zn", "quadrupole_coupling_size_MHz": 4.34, "highest_NQR_line_MHz": 1.23}}}, "structure": {"cell": {"a": 8.703, "b": 3.606, "c": 6.125, "beta": 98.36}, "sites": [["Ni", "4i", 0.1466, 0, 0.4354], ["Pd", "4i", 0.295, 0, 0.8495], ["Pd", "4i", 0.4273, 0, 0.2953], ["Zn", "2a", 0, 0, 0]], "relaxed_in": "r²SCAN", "starting_structure": "a calculated one from the Alexandria database"}, "ground_state": {"method": "r²SCAN", "program": "our DFT code", "energy_above_hull_meV_per_atom": 75, "magnetic_order": "ferromagnetic"}, "notes_on_the_results": {"notes": ["The gradient at Pd1 and Pd2 is what is left of large parts that cancel. In our repeats of gradients over 0.3 × 10²¹ V/m² that passed our other checks, our DFT code's and VASP's sizes differed by over a quarter at 3 of 36 sites of Pd and 12 of 55 of Pt.", "At Ni, Pd1 and Pd2, a coarser mesh of k-points may change the gradient by up to a quarter, or by 0.04 × 10²¹ V/m² where it is small."]}, "run_times": {"this_property": ["Our DFT code, r²SCAN single point with electric field gradients, 2 runs (7 atoms, spin-polarised): 88 s (2,160 k-points) and 3.2 min (4,224 k-points) on 16 vCPUs (AMD EPYC)."]}}